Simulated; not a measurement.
{"fragment": "SiOC(CH3)(CHC(CH3)(O))", "formula": "SiC5H7O2", "face": "NiSi₂(111)", "about": "Part of a network of reactions for the thermal atomic layer deposition of NiSi2 on itself. The slab was cut from the crystal at rev-vdW-DF2's lattice (a = 5.437 Å), and is 10.9 Å thick, with its lowest 50% of atoms held and Si outermost. In rev-vdW-DF2 it had the lowest surface energy of 18 endings of 9 low-index faces that aren't polar, each in its smallest cell, at chemical potentials midway between those of the film's equilibria with its two neighbouring solids. In rev-vdW-DF2's tests of this slab with Cl, CO and an adatom, a finer k-mesh than the energies' moved an energy of adsorption by up to 0.02 eV (2.5%), a wider cell (where the site was the same) by 0.009 eV (1.1%), and more held layers by 0.01 eV (1.2%), where the percentages are of those energies' mean size.", "method": "Plane-wave PAW DFT. rev-vdW-DF2 made the structures and vibrations, from starts that learned potentials proposed, and r²SCAN+rVV10, optB88-vdW and RPBE are single points on those structures. optB88-vdW is close kin to rev-vdW-DF2, so their agreement shows little, and RPBE has no dispersion, so it binds large fragments too weakly. A star marks what is adsorbed. Each fragment is alone in its cell on a clean face, where a film that grows is crowded and rough. Energies are electronic, with no zero-point energy unless they say so. The slab is Ni36Si72, with its lowest 54 atoms held, in a cell of 1.15 nm² by 27.5 Å, with a dipole correction. Its k-mesh is 2×2 shifted for structures and 3×3 shifted for energies, which are extrapolated from a Gaussian smearing of 0.2 eV. Each energy had a search for lower electronic states. rev-vdW-DF2's also tested for a magnet, and the other methods have spin only where it found one. Free molecules and solids were relaxed in rev-vdW-DF2 too, in cells and meshes of their own, and each method has one cutoff for them and the slab. Atoms count as bonded within 1.22 times the sum of their covalent radii plus 0.1 Å, and hollows of different stacking aren't told apart. Wavenumbers are with the slab held still, so by the reduced mass the stretch of a bond to one of its atoms is too low, by up to about half where that atom is much the lighter.", "search": "The learned potential PET-MAD relaxed 112 starts, which were made by docking it at random sites. It then tried 96 changes to the lowest. Another learned potential relaxed 144 more starts. DFT relaxed 3 of the proposed structures.", "known_errors": ["Against 9 binding energies of H, O and small molecules on Ru, Rh and Ir, derived from measurements, the mean absolute error was 0.33 eV (29% of the mean size) in rev-vdW-DF2, 0.49 (43%) in r²SCAN+rVV10, 0.33 (29%) in optB88-vdW and 0.29 (25%) in RPBE. In rev-vdW-DF2, all of them were too strong. RPBE's error is mostly that of NH₃ and two alkanes, which it binds too weakly or not at all. In rev-vdW-DF2, 7 differences between them of over 0.2 eV (0.61 on average) were 25% off, and 100% had the right sign. So rev-vdW-DF2 missed our pass mark (0.2 eV and 25%, with differences under 50% off and 85% right in sign). Trends between faces are barely tested. No measured case had a halogen, a precursor or a large ligand, or was on Mo or a compound.", "A random 75 early fragments were searched again, about three times as hard and from another seed. In rev-vdW-DF2 that found a state over 0.1 eV lower (3% of a mean formation energy) in 6 of them, by at most 0.8 eV. The larger ones among them had had about 50 to 65 starts on PET-MAD, where later ones have 112."], "first_starts_that_became_something_else_on_PET-MAD": {"acac* + Si*": 18, "cyclo[C(CH3)CHC(CH3)OSiO]*": 5, "cyclo[C(CH3)(O)CHC(CH3)OSi]*": 2, "[CH3][C]1[O][Si]2[CH]1[C]2([CH3])[O]*": 1, "others": 3}, "formation_energy_eV": {"reaction": "5 CH4(g) + 2 H2O(g) + SiH4(g) → SiOC(CH3)(CHC(CH3)(O))* + 10.5 H2(g)", "rev-vdW-DF2": 3.65, "r²SCAN+rVV10": 4.25, "optB88-vdW": 3.46, "RPBE": 5.99, "range": "2.53 eV, 58% of their mean size (0.79 eV without RPBE)", "signs": "agree"}, "in_rev-vdW-DF2": {"bonded": "O to 1 Si; C to 1 Si; Si to 1 Ni and 2 Si", "bonds_to_the_slab_Å": {"O6–Si(s)": [1.7], "C9–Si(s)": [2.02], "Si15–Si(s)": [2.38, 2.45], "Si15–Ni(s)": [2.47]}, "own_bonds_Å": {"C1–C5": 1.49, "C5–O6": 1.37, "C5–C7": 1.35, "C7–C9": 1.5, "C9–C10": 1.53, "C9–O14": 1.44, "O14–Si15": 1.67}, "bader_charge_e": -1.19, "bader_charges_e": {"C1": 0.03, "C5": 0.5, "O6": -1.35, "C7": -0.02, "C9": -0.03, "C10": 0.02, "O14": -1.32, "Si15": 0.89}, "work_function_eV": {"clean": 4.74, "with_it": 4.55}, "d_band_centre_of_the_bonded_atoms_when_clean_eV": -2.67, "largest_move_of_a_slab_atom_Å": 0.17, "poses_and_their_eV_above_it_on_the_structures_mesh": [["O to 1 Si; C to 1 Si; Si to 1 Ni and 2 Si", 0.0], ["O to 1 Si; C to 1 Si; Si to 1 Ni and 2 Si", 0.19], ["O to 1 Si; C to 1 Si; Si to 1 Ni and 2 Si", 0.21]], "structure_Å": "C1 0.00 0.00 3.15; H2 -0.90 0.09 3.77; H3 -0.18 -0.78 2.39; H4 0.84 -0.34 3.77; C5 0.35 1.29 2.48; O6 1.49 1.23 1.72; C7 -0.37 2.43 2.64; H8 -1.25 2.34 3.28; C9 -0.13 3.80 2.09; C10 -1.11 4.79 2.72; H11 -0.95 5.81 2.32; H12 -2.15 4.51 2.52; H13 -0.94 4.81 3.81; O14 1.21 4.25 2.40; Si15 2.25 5.23 1.55; Si(s) 1.60 0.70 0.11; Si(s) -0.32 3.84 0.08; Ni(s) 1.58 4.95 -0.82; Si(s) 3.57 3.92 0.06; Si(s) 1.64 7.15 0.15"}, "run_times": ["a search for a fragment's poses with the learned potential PET-MAD (123 atoms): 1,151 s on 16 vCPUs (Intel Xeon).", "relaxations with a learned potential, and not DFT (123 atoms): 28 s on one shared H100.", "rev-vdW-DF2 relaxation of a slab, 4 runs (108 to 123 atoms): 33 to 152 s each on 16 vCPUs (AMD EPYC, Intel Xeon).", "rev-vdW-DF2 single point on a slab, with a search for lower electronic states, 3 runs (108 to 123 atoms): 26 to 305 s each on 16 vCPUs (AMD EPYC).", "r²SCAN+rVV10 single point on a slab, with a search for lower electronic states, 2 runs (108 to 123 atoms): 128 to 615 s each on 16 vCPUs (AMD EPYC, Intel Xeon).", "optB88-vdW single point on a slab, with a search for lower electronic states, 2 runs (108 to 123 atoms): 47 to 61 s each on 16 vCPUs (AMD EPYC).", "RPBE single point on a slab, with a search for lower electronic states, 2 runs (108 to 123 atoms): 45 to 150 s each on 16 vCPUs (AMD EPYC, Intel Xeon).", "rev-vdW-DF2 force constants of an adsorbate by finite differences in the DFT code, 3 runs (123 atoms): 454 to 541 s each on 16 vCPUs (AMD EPYC)."]}